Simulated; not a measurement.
{"formula": "Na3Li2I3Br2", "space_group": "I4/mmm", "property": "relaxed structure and formation energy", "method": {"name": "r²SCAN+rVV10", "program": "dft"}, "notes": ["A learned potential took the relaxation's first steps, and DFT finished it. No distortion of lower symmetry was looked for, except any that an order of spins or orbitals brings, so the crystal may be unstable against one.", "The values with spin–orbit coupling rest on a further run, with no atom moved. All the others leave it out.", "The hull is built from a list of measured and predicted phases of these elements, in the same method. Most of those were relaxed by a learned potential and then loosely by DFT, which in a few left the potential's cell as it was.", "A label such as Na1 counts that element's sites, in the structure's order.", "The formation energy is relative to bcc Na, bcc Li, solid I₂ and solid Br₂.", "Our list of phases has no other structure of this formula, so none was compared.", "The gap of a halide in r²SCAN+rVV10 is typically 25 to 35% too narrow, by our tests.", "With spin–orbit coupling a gap in r²SCAN+rVV10 is usually too narrow, so it needn't be nearer the real one than the gap without."], "structure": {"cell": {"a": 4.538, "c": 28.734}, "sites": [["Na", "2a", 0, 0, 0], ["Na", "4e", 0, 0, 0.392], ["Li", "4d", 0, 0.5, 0.25], ["I", "2b", 0, 0, 0.5], ["I", "4e", 0, 0, 0.1137], ["Br", "4e", 0, 0, 0.2884]], "relaxed_in": "r²SCAN+rVV10", "before_relaxation": {"source": "a calculated one from the Alexandria database", "space_group": "I4/mmm", "cell": {"a": 4.6, "c": 29.945}, "sites": [["Na", "2a", 0, 0, 0], ["Na", "4e", 0, 0, 0.3937], ["Li", "4d", 0, 0.5, 0.25], ["I", "2b", 0, 0, 0.5], ["I", "4e", 0, 0, 0.1107], ["Br", "4e", 0, 0, 0.2876]]}}, "values": {"formation_energy_eV_per_atom": -1.541, "energy_above_hull_meV_per_atom": 37, "cohesive_energy_eV_per_atom": 2.94, "band_gap_eV": 4.34, "gap_is_direct": true, "least_direct_gap_eV": 4.34, "density_g_per_cm3": 3.5, "volume_Å3_per_atom": 29.59, "magnetic_order": "none", "formation_energy_with_spin_orbit_eV_per_atom": -1.531, "band_gap_with_spin_orbit_eV": 4.02, "least_direct_gap_with_spin_orbit_eV": 4.02, "dimensions_of_bonding": 3, "is_polar": false, "nearest_neighbours_Å": {"Li–Br": 2.52, "Na–Br": 2.98, "Na–I": 3.1}, "neighbours": {"Na1": "6 I (4 at 3.21 and 2 at 3.27 Å) [NaI₆ octahedron]", "Na2": "1 Br at 2.98 Å and 5 I (1 at 3.10 and 4 at 3.21 Å) [NaBrI₅ octahedron]", "Li": "4 Br at 2.52 Å [LiBr₄, with angles of 101 and 128°]", "I1": "6 Na (2 at 3.10 and 4 at 3.21 Å)", "I2": "5 Na (4 at 3.21 and 1 at 3.27 Å)", "Br": "4 Li at 2.52 Å and 1 Na at 2.98 Å"}, "shortest_distances_of_other_pairs_Å": {"Li–Li": 3.21}, "lowest_mixture_of_other_formulas": [{"formula": "NaI", "space_group": "Fm-3m", "share_of_atoms": 0.6, "formation_energy_eV_per_atom": -1.472, "structure_is_from": "the Materials Project"}, {"formula": "LiBr", "space_group": "Fm-3m", "share_of_atoms": 0.4, "formation_energy_eV_per_atom": -1.736, "structure_is_from": "the Materials Project"}], "energy_above_that_mixture_meV_per_atom": 37}, "notes_on_the_results": {"notes": ["Through its 6 I, Na1 shares edges with 12 Na, and corners with 4 Na (Na–I–Na 180°). Through its 5 I and 1 Br, Na2 shares edges with 8 Na, and corners with 5 Na (Na–I–Na 174 to 180°) and 4 Li. Through its 4 Br, Li shares edges with 4 Li, and corners with 4 Na and 4 Li (Li–Br–Li 128°).", "No moments survive from a start with parallel spins.", "The band gap is direct, at Γ."], "on_the_method": {"known_error": "On compounds with a large volume per atom in our tests, it missed measured formation enthalpies by 0.06 eV per atom and volumes by 1.7% on average. Its competing phases and elements may have used any of our builds. Put on one zero, their energies agreed within 0.13 meV per atom in nine of ten, but about one magnetic run in fifty ended in another state."}}, "run_times": {"relaxation_and_ground_state": ["The learned potential PET-MAD, first guess at the structure, which DFT may not use (10 atoms): 13 s on 4 vCPUs (Intel Xeon).", "r²SCAN+rVV10 single point, 3 runs (10 atoms): from 7 s (25 k-points) to 14 s (128 k-points) on 4 vCPUs (Intel Xeon), summing to 35 s.", "r²SCAN+rVV10 relaxation (10 atoms, 49 k-points, 5 steps): 12 s on 4 vCPUs (Intel Xeon).", "r²SCAN+rVV10 single point with band energies (10 atoms, 49 k-points, bands at 49 k-points): 7 s on 16 vCPUs (Intel Xeon).", "r²SCAN+rVV10 single point with band energies, 3 runs (10 atoms, 49 k-points): from 8 s to 9 s (both of those: bands at 4 k-points) on 4 vCPUs (Intel Xeon), summing to 26 s.", "r²SCAN+rVV10+SOC single point with band energies, 2 runs (10 atoms, 25 k-points): 6 s (bands at 8 k-points) and 16 s (with a search for the band edges over many further k-points) on 16 vCPUs (Intel Xeon).", "Together these used 13 vCPU-minutes."]}}